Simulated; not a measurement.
{"formula": "Li2CuW2O8", "space_group": "P-1", "property": "magnetic ordering temperature, exchange couplings and magnons", "method": {"name": "r²SCAN+U (U = 3 eV on Cu and 3 eV on W) fit to collinear orders' energies, with a classical Monte Carlo", "program": "The DFT code and UppASD 6.0.2", "known_error": "Our tests had too few crystals with such spins to give its error."}, "notes": ["These values belong to the calculated collinear order, which may well not be the real one, and another order would have others.", "The couplings are from the energies of collinear orders, with the relaxed crystal held. 14 runs were made, in cells of up to 26 atoms. The k-meshes have 32 to 40 points.", "They are fitted to E = −Σ J e·e over pairs of unit vectors, so a positive J favours parallel spins. There are 7 couplings, out to 7.4 Å, which take in those of longer bonds. They have as many terms as there are energies, so nothing tests the fit.", "Without a U, this fit gave KCuF₃ five times its measured temperature, so with spins on Cu its temperatures may be far too high.", "The model leaves out anisotropy, which can hold a collinear order against a small gain.", "The Curie–Weiss temperature is much rougher than an ordering temperature, and can have the wrong sign where couplings compete.", "A coupling's neighbours are the number of such pairs that an atom of its first site has, on average.", "With the same couplings, quantum spins S would have mean-field and Curie–Weiss temperatures (S + 1)/S times as large as these classical ones.", "With a U the couplings and magnons may still be too strong. Classical spins order too low, which can hide that in the temperature.", "The values leave out spin–orbit coupling.", "The remaining notes are on the crystal's structure and ground state.", "In our tests on ten oxides and oxychlorides of divalent Cu, the gap in r²SCAN with a U missed measured ones by 0.4 eV on average, and was from 1.0 too narrow to 0.4 too wide.", "r²SCAN+U can choose the wrong magnetic order, or give one to a crystal that really has none."], "caution": "Some of these results are doubtful; see the notes after them.", "structure": {"cell": {"a": 4.988, "b": 5.464, "c": 5.872, "alpha": 71.4, "beta": 85.48, "gamma": 66.54}, "sites": [["Li", "2i", 0.4399, 0.0786, 0.2293], ["Cu", "1a", 0, 0, 0], ["W", "2i", 0.2254, 0.5378, 0.6619], ["O", "2i", 0.1608, 0.2924, 0.433], ["O", "2i", 0.2233, 0.2302, 0.9114], ["O", "2i", 0.2619, 0.7508, 0.8218], ["O", "2i", 0.3542, 0.7207, 0.3547]], "relaxed_in": "r²SCAN+U (U = 3 eV on Cu and 3 eV on W)", "starting_structure": "a measured one from the Crystallography Open Database"}, "values": {"neel_temperature_K": null, "mean_field_temperature_K": null, "curie_weiss_temperature_K": -6.0, "model_keeps_the_order": false, "magnon_bandwidth_meV": null, "mean_spins_with_what_they_induce_μB": {"Cu": 1.0}, "chief_couplings": [{"pair": "Cu–Cu", "distance_Å": 4.99, "neighbours": 2, "spins": "parallel", "J_meV": -0.03}, {"pair": "Cu–Cu", "distance_Å": 5.46, "neighbours": 2, "spins": "opposed", "J_meV": -0.3}, {"pair": "Cu–Cu", "distance_Å": 5.75, "neighbours": 2, "spins": "opposed", "J_meV": -0.05}, {"pair": "Cu–Cu", "distance_Å": 5.87, "neighbours": 2, "spins": "parallel", "J_meV": -0.02}, {"pair": "Cu–Cu", "distance_Å": 6.62, "neighbours": 2, "spins": "opposed", "J_meV": -0.15}, {"pair": "Cu–Cu", "distance_Å": 7.19, "neighbours": 2, "spins": "opposed", "J_meV": -0.16}, {"pair": "Cu–Cu", "distance_Å": 7.4, "neighbours": 2, "spins": "parallel", "J_meV": -0.07}]}, "measured": ["The measured magnetic order is antiferromagnetic, collinear, doubling the 5.5 Å axis, at 1.5 K, by neutron diffraction, on a polycrystal (Ranjith et al., arXiv:1412.5578, 2014).", "The measured Néel temperature is 3.9 K, by heat capacity, on a polycrystal (Ranjith et al., arXiv:1412.5578, 2014).", "The measured Weiss temperature is about −12 K, from the susceptibility above 80 K, on a polycrystal (Ranjith et al., arXiv:1412.5578, 2014).", "A real order can be non-collinear, or repeat over a longer distance than any of the few arrangements that are calculated.", "A measured Weiss temperature is the intercept of a fit, and depends on the range that is fitted and on the crystal field as well as on the exchange.", "Measured: Curie-Weiss temperature -12 K (roughly, from the susceptibility above 80 K, on a polycrystal)."], "ground_state": {"method": "r²SCAN+U", "program": "dft", "energy_above_hull_meV_per_atom": 0, "magnetic_order": "antiferromagnetic"}, "notes_on_the_results": {"notes": ["All of one atom's couplings add up to: Cu +1.09 meV. In such a sum each counts as positive where it favours this order. In the model, parallel spins lie 1.3 meV per spin above this order, with the structure held.", "Cooled in UppASD, the model ends in a spiral or canted state, 0.03 meV per spin below this order. That gain is 5.4% of the cooled state's energy. In that state the Cu–Cu pairs at 6.62 Å that are opposed in this order have a mean cosine of −0.68, and the Cu–Cu pairs at 7.40 Å that are parallel in this order have a mean cosine of −0.42.", "In a classical Monte Carlo (UppASD) the cooled state orders at 2.9 K, against 4.4 K in mean field. Since that state isn't the collinear order that was calculated, neither of its temperatures is given as a value."]}, "run_times": {"this_property": ["r²SCAN+U single point, 14 runs (26 atoms, spin-polarised): from 10 s (32 k-points) to 22 s (40 k-points) on 16 vCPUs (AMD EPYC), summing to 3.9 min.", "UppASD, classical Heisenberg Monte Carlo temperature scan with the model's ground state (2 spins and 14 couplings per cell, supercells of some thousands of spins): 63 s on 16 vCPUs (AMD EPYC).", "Together these used 79 vCPU-minutes."]}}